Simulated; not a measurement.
{"formula": "ThTe", "space_group": "Pm-3m", "property": "surface energy and work function", "of": {"face": "(1 1 1)", "termination": "half a plane of Te, with Th at 1.11 Å beneath it as cut"}, "method": {"name": "r²SCAN+rVV10 on a slab", "program": "dft", "known_error": "In our r²SCAN tests, work functions were 0.2 eV too low on average and up to 0.7 (37 faces of 16 crystals), and five elements' mean surface energies within 21% of measurement; compounds' are untested."}, "notes": ["The surface stress is rough: in our test on one face of a metal, it went from 0.8 to 1.9 N/m with the mesh and the thickness.", "The cut leaves half of one plane on each side, and a face that ends in a whole plane can have very different values.", "The cut breaks 23.4 Th–Te (3.33 Å) and 11.7 Th–Th (3.85 Å) bonds per nm², for the two new faces together.", "The slab is bare and stoichiometric. A learned potential (PET-OMat) chose its cut and starting positions, from which r²SCAN+rVV10 relaxed it. A reconstruction may have been missed, and no other thickness was tried.", "The values leave out spin–orbit coupling."], "values": {"surface_energy_J_per_m2": 1.26, "work_function_eV": 3.34, "tensile_surface_stress_averaged_over_directions_N_per_m": 1.4, "outer_atoms_move_out_from_slab_middle_A": {"Te": -0.02}}, "structure": {"cell": {"a": 3.846}, "sites": [["Th", "1a", 0, 0, 0], ["Te", "1b", 0.5, 0.5, 0.5]], "relaxed_in": "r²SCAN+rVV10", "starting_structure": "a measured one from the Crystallography Open Database", "slab": {"atoms": 28, "thickness_A": 15.5, "surface_cell": {"a": 5.44, "b": 9.42, "gamma": 90.0}}}, "ground_state": {"method": "r²SCAN+rVV10", "program": "dft", "energy_above_hull_meV_per_atom": 0, "magnetic_order": "none"}, "notes_on_the_results": {"notes": ["Another cut of this face gives 1.27 J/m², as the mean of its two sides.", "Another cut of this face gives 1.31 J/m²."]}, "run_times": {"this_property": ["The learned potential PET-OMat, first guess at the structure, which DFT may not use (2 atoms): 10 s on 4 vCPUs (Intel Xeon).", "The learned potential PET-OMat, screening and relaxations of candidate slabs, 3 runs (at most 112 atoms): from 14 s (1 face) to 24 s (8 faces) on 16 vCPUs (Intel Xeon), summing to 53 s.", "r²SCAN+rVV10 relaxation in a fixed cell, 5 runs (cell with vacuum): from 16 s (16 atoms, 49 k-points, 4 steps) to 64 s (28 atoms, 28 k-points, 5 steps) on 16 vCPUs (AMD EPYC), summing to 2.9 min.", "r²SCAN+rVV10 single point, 5 runs (cell with vacuum): from 14 s (16 atoms, 100 k-points) to 53 s (28 atoms, 60 k-points) on 16 vCPUs (AMD EPYC), summing to 2.5 min.", "r²SCAN+rVV10 single point, 4 runs: from 15 s (2 atoms, 3,000 k-points) to 43 s (4 atoms, 1,800 k-points) on 4 vCPUs (AMD EPYC), summing to 1.8 min.", "Together these used 1.8 vCPU-hours.", "These runs were for 5 cuts of its faces together."]}}